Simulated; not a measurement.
{"material": "5 layers of GaS, stacked as AbbA BccB CaaC AbbA BccB", "series": ["5 layers of GaS: the stacking changes", "GaS in rhombohedral (ABC) stacking: the number of layers changes"], "method": "Plane-wave PAW DFT in VASP, with static nuclei and a dipole correction, for a free-standing stack. It's relaxed in r²SCAN+rVV10 at 480 eV and 12×12 k-points, and again in each of rev-vdW-DF2, optB86b-vdW and LDA, on that method's own lattice. The lattice is the lone layer's. HSE06-D3(BJ) gives single points on the r²SCAN+rVV10 structures, at 350 eV and 6×6 k-points. Levels are generalised Kohn–Sham ones, on the mesh and the lines of symmetry, or for HSE06 on its mesh and at the main method's edges and valleys. Spin–orbit coupling is left out unless it's named, and starts with spin were tried in r²SCAN+rVV10. Each layer's type of structure is assumed, and it may never have been made in that form. The stacking is chosen, and keeps its threefold symmetry. It needn't be the lowest. The FFT grids are set by hand, so that compared runs share them, and VASP warns wherever one is under its accurate size.", "definitions": "A stacking's letters are its planes' sites from the bottom, with capitals for the anions and a space between layers. Two layers are parallel if the sites run the same way from the first plane of each to its second. The binding energy is against the layers alone on the same lattice, per area of one interface, and a spacing is between the facing planes of atoms. The potential's step is the electrostatic potential in the vacuum above less that below, and so is positive where the dipole points up. An electron's vacuum level is that much higher below than above. The polarisation is the dipole per area, which is ε₀ times the step. The moved electrons are those that cross the middle of a gap as the layers are put together.", "known_errors": ["Against measurements, r²SCAN+rVV10's mean absolute error, as a share of their mean, is 16% for the steps of BN's and four dichalcogenides' parallel stacks of 2 to 6 layers (chiefly Wang et al., arXiv:2108.07659, and Cao et al., arXiv:2407.20303; 14 values, mostly too low; 18% in changes between like cases, with 13 of 16 the right way; mark met); 0.3% for hexagonal layers' lattice constants, against their bulk crystals' (11 values, mostly too high; 2.2% in changes between like cases, with 53 of 53 the right way; mark met); 1.6% for the distances between layers' middles, against their bulk crystals' (13 values, mostly too high; 3.4% in changes between like cases, with 67 of 67 the right way; mark met). The marks are our own, and were set beforehand.", "r²SCAN+rVV10's steps are 10% off measured ones in bilayers and 20% in thicker stacks, for BN and dichalcogenides. It puts MoS₂'s above those of WS₂, MoSe₂ and WSe₂, where the one study of all four puts it lowest.", "The LDA has no long-range dispersion. Its binding energies in an early sample of bilayers differ from r²SCAN+rVV10's by 34% (144 cases, mostly below, and 50% at worst).", "Band edges and gaps weren't checked against measurements. These methods' gaps, HSE06's included, are usually under a free layer's quasiparticle gap."], "layers": [{"layer": "GaS", "structure": "of GaSe's type", "r²SCAN+rVV10": {"own_lattice_constant_A": 3.576, "strain_percent": 0.0, "size_of_its_own_step_V": 0.0}}], "each_layer_against_the_one_below": ["parallel", "parallel", "parallel", "parallel"], "lattice_constant_A": {"r²SCAN+rVV10": 3.576, "rev-vdW-DF2": 3.6, "optB86b-vdW": 3.592, "LDA": 3.532}, "binding_energy_meV_per_A2": {"r²SCAN+rVV10": 15.6, "LDA": 8.46}, "spacings_from_the_bottom_A": {"r²SCAN+rVV10": [3.187, 3.18, 3.18, 3.188], "rev-vdW-DF2": [3.128, 3.132, 3.132, 3.129], "optB86b-vdW": [3.125, 3.12, 3.12, 3.126], "LDA": [3.023, 3.017, 3.017, 3.023]}, "potential's_step_mV": {"r²SCAN+rVV10": -41.3, "rev-vdW-DF2": -64.3, "optB86b-vdW": -62.5, "LDA": -91.3, "HSE06-D3(BJ)": -28.0}, "methods_agree_on_its_sign": "yes", "polarisation_pC_per_m": {"r²SCAN+rVV10": -0.366, "rev-vdW-DF2": -0.569, "optB86b-vdW": -0.553, "LDA": -0.808, "HSE06-D3(BJ)": -0.248}, "rise_of_the_mean_potential_at_the_atoms_from_each_layer_to_the_next_mV": {"r²SCAN+rVV10": [-4.1, -10.2, -10.8, -16.6], "rev-vdW-DF2": [-9.7, -16.0, -16.0, -22.6], "rev-vdW-DF2 with spin–orbit coupling": [-9.8, -16.1, -15.9, -22.6], "optB86b-vdW": [-8.7, -15.4, -16.0, -22.3], "LDA": [-17.5, -22.8, -23.3, -28.5], "HSE06": [0.2, -6.9, -7.4, -14.0]}, "electrons_moved_up_across_each_gap_1e12_per_cm2": {"r²SCAN+rVV10": [0.48, 0.51, 0.51, 0.53]}, "gap_eV": {"r²SCAN+rVV10": 2.014, "rev-vdW-DF2": 1.682, "rev-vdW-DF2 with spin–orbit coupling": 1.68, "optB86b-vdW": 1.723, "LDA": 1.523, "HSE06": 2.49}, "valence_and_conduction_edges_against_the_vacuum_above_eV": {"r²SCAN+rVV10": [-5.939, -3.925], "rev-vdW-DF2": [-5.904, -4.222], "rev-vdW-DF2 with spin–orbit coupling": [-5.902, -4.222], "optB86b-vdW": [-5.873, -4.15], "LDA": [-5.793, -4.27], "HSE06": [-6.236, -3.745]}, "their_places": {"r²SCAN+rVV10": ["Γ, with 7%, 23%, 34%, 27% and 9% on the layers from the bottom", "M, with 10%, 30%, 34%, 21% and 6% on the layers from the bottom"], "rev-vdW-DF2 with spin–orbit coupling": ["0.07 of the way from Γ to K, with 7%, 22%, 33%, 28% and 10% on the layers from the bottom", "Γ, with 18%, 28%, 26%, 18% and 9% on the layers from the bottom"], "HSE06": ["Γ, with 7%, 24%, 34%, 26% and 8% on the layers from the bottom", "M, with 9%, 28%, 34%, 22% and 7% on the layers from the bottom"]}, "r²SCAN+rVV10_structure": {"cell_A": [[3.0972, -1.7882, 0.0], [3.0972, 1.7882, 0.0], [0.0, 0.0, 50.0]], "fractional_positions": {"S": "0.0000 0.0000 0.1432; 0.0000 0.0000 0.2350; 0.3333 0.3333 0.2988; 0.3333 0.3333 0.3905; 0.6667 0.6667 0.4541; 0.6667 0.6667 0.5459; 0.0000 0.0000 0.6095; 0.0000 0.0000 0.7012; 0.3333 0.3333 0.7650; 0.3333 0.3333 0.8568", "Ga": "0.3333 0.3333 0.1648; 0.3333 0.3333 0.2135; 0.6667 0.6667 0.3203; 0.6667 0.6667 0.3690; 0.0000 0.0000 0.4756; 0.0000 0.0000 0.5244; 0.3333 0.3333 0.6310; 0.3333 0.3333 0.6797; 0.6667 0.6667 0.7865; 0.6667 0.6667 0.8352"}}, "run_times": ["r²SCAN+rVV10 relaxation in VASP, 2 runs (4 atoms): 421 to 464 s each on 8 vCPUs (AMD EPYC).", "r²SCAN+rVV10 relaxation in VASP, 2 runs (20 atoms): 794 to 2,555 s each on 32 vCPUs (AMD EPYC, Intel Xeon).", "r²SCAN+rVV10 relaxation in VASP (4 atoms): 280 s on 16 vCPUs (AMD EPYC).", "r²SCAN+rVV10 single point and bands in VASP (20 atoms): 1,352 s on 32 vCPUs (AMD EPYC).", "rev-vdW-DF2 relaxation in VASP, 2 runs (4 atoms): 166 to 238 s each on 8 vCPUs (Intel Xeon).", "rev-vdW-DF2 relaxation in VASP, 2 runs (20 atoms): 2,096 to 4,031 s each on 16 vCPUs (AMD EPYC).", "rev-vdW-DF2 single point and bands in VASP (20 atoms): 676 s on 32 vCPUs (AMD EPYC).", "rev-vdW-DF2 single point and bands with spin–orbit coupling in VASP (20 atoms): 3,866 s on 32 vCPUs (AMD EPYC).", "optB86b-vdW relaxation in VASP, 2 runs (4 atoms): 113 to 241 s each on 8 vCPUs (AMD EPYC).", "optB86b-vdW relaxation in VASP (20 atoms): 1,841 s on 16 vCPUs (Intel Xeon).", "optB86b-vdW single point and bands in VASP (20 atoms): 762 s on 32 vCPUs (Intel Xeon).", "LDA relaxation in VASP, 2 runs (4 atoms): 93 to 111 s each on 8 vCPUs (AMD EPYC, Intel Xeon).", "LDA relaxation in VASP (20 atoms): 3,355 s on 16 vCPUs (AMD EPYC).", "LDA single point and bands in VASP (20 atoms): 464 s on 32 vCPUs (AMD EPYC).", "r²SCAN+rVV10 single points with spin in VASP (20 atoms): 2,312 s on 32 vCPUs (AMD EPYC).", "r²SCAN+rVV10 single points of the layers, together and alone, in VASP (20 atoms): 1,584 s on 32 vCPUs (AMD EPYC).", "HSE06-D3(BJ) single point in VASP (20 atoms): 3,932 s on 32 vCPUs (Intel Xeon)."]}